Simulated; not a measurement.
{"formula": "TaFe2Al5", "space_group": "I4/mmm", "property": "relaxed structure and formation energy", "method": {"name": "r²SCAN", "program": "dft", "known_error": "On magnetic metals in our tests, it missed measured formation enthalpies by 0.08 eV per atom and volumes by 2% on average. Its competing phases and elements may have used any of our builds. Put on one zero, their energies agreed within 0.13 meV per atom in nine of ten, but about one magnetic run in fifty ended in another state."}, "notes": ["A learned potential took the relaxation's first steps, and DFT finished it. No distortion of lower symmetry was looked for, except any that an order of spins or orbitals brings, so the crystal may be unstable against one.", "The values with spin–orbit coupling rest on a further run, with no atom moved and the spins started along c. All the others leave it out.", "The hull is built from a list of measured and predicted phases of these elements, in the same method. Most of those were relaxed by a learned potential and then loosely by DFT, which in a few left the potential's cell as it was.", "In our tests the cohesive energies of 22 transition metals missed by 0.4 eV per atom on average, and a compound carries its elements' errors in proportion.", "The states at the Fermi level are averaged over about 0.1 eV.", "A label such as Al1 counts that element's sites, in the structure's order.", "The formation energy is relative to bcc Ta, ferromagnetic bcc Fe and fcc Al.", "Our list of phases has no other structure of this formula, so none was compared.", "r²SCAN puts the magnetic metals Cr, Fe and Co too low in energy beside many of their compounds, so one that has been made can seem unstable, most of all where that element is among its competing phases. In our tests, the formation energies of CoSb, Co₂P, Zr₂Co, HfCo₂, FeGe, FeSi and Cr₃Si lay about 0.1 to 0.2 eV per atom above measured ones, but those of Pt's alloys with Cr or Fe (CrPt₃, FePt, FePt₃ and Fe₃Pt) lay about as far below.", "r²SCAN can give a metal moments that are too large, or that the real one lacks, and can choose the wrong order."], "caution": "Some of these results are doubtful; see the notes after them.", "structure": {"cell": {"a": 3.885, "c": 14.912}, "sites": [["Ta", "2a", 0, 0, 0], ["Fe", "4e", 0, 0, 0.247], ["Al", "2b", 0, 0, 0.5], ["Al", "8g", 0, 0.5, 0.1403]], "relaxed_in": "r²SCAN", "before_relaxation": {"source": "a calculated one from the Alexandria database", "space_group": "I4/mmm", "cell": {"a": 3.956, "c": 14.335}, "sites": [["Ta", "2a", 0, 0, 0], ["Fe", "4e", 0, 0, 0.243], ["Al", "2b", 0, 0, 0.5], ["Al", "8g", 0, 0.5, 0.147]]}}, "values": {"formation_energy_eV_per_atom": -0.246, "energy_above_hull_meV_per_atom": 60, "cohesive_energy_eV_per_atom": 4.65, "band_gap_eV": 0.0, "states_at_fermi_level_per_eV_per_atom": 0.36, "unenhanced_sommerfeld_coefficient_mJ_per_K2_per_mol_of_atoms": 0.84, "density_g_per_cm3": 6.31, "volume_Å3_per_atom": 14.07, "magnetic_order": "antiferromagnetic", "kind_of_order_is_decided_in_this_method": false, "net_moment_μB_per_formula_unit": 0.0, "formation_energy_with_spin_orbit_eV_per_atom": -0.244, "band_gap_with_spin_orbit_eV": 0.0, "states_at_fermi_level_with_spin_orbit_per_eV_per_atom": 0.35, "dimensions_of_bonding": 3, "is_polar": false, "nearest_neighbours_Å": {"Fe–Al": 2.51, "Ta–Al": 2.75}, "neighbours": {"Ta": "12 Al (4 at 2.75 and 8 at 2.86 Å) [cuboctahedron]", "Fe": "8 Al (4 at 2.51 and 4 at 2.57 Å) and 4 Fe at 2.75 Å [cuboctahedron]", "Al1": "4 Ta at 2.75 Å and 8 Al at 2.86 Å [cuboctahedron]", "Al2": "4 Fe (2 at 2.51 and 2 at 2.57 Å), 6 Al (4 at 2.75 and 2 at 2.86 Å) and 2 Ta at 2.86 Å"}, "shortest_distances_of_other_pairs_Å": {"Ta–Fe": 3.68, "Ta–Ta": 3.89}, "lowest_mixture_of_other_formulas": [{"formula": "TaAl3", "space_group": "I4/mmm", "share_of_atoms": 0.5, "formation_energy_eV_per_atom": -0.369, "structure_is_from": "the Materials Project"}, {"formula": "Fe3Al4", "space_group": "C2/m", "share_of_atoms": 0.35, "formation_energy_eV_per_atom": -0.251, "structure_is_by_analogy": true}, {"formula": "Fe2Al", "space_group": "P-3m1", "share_of_atoms": 0.15, "formation_energy_eV_per_atom": -0.227, "structure_is_from": "Alexandria"}], "energy_above_that_mixture_meV_per_atom": 60}, "notes_on_the_results": {"notes": ["The magnetic order is undecided, since the lowest states are too close to rank with confidence.", "In its magnetic order, a distortion strains the crystal by up to 1.2%, which is averaged out in the structure that is given."]}, "run_times": {"relaxation_and_ground_state": ["The learned potential PET-OMat, first guess at the structure, which DFT may not use (8 atoms): 9 s on 4 vCPUs (AMD EPYC).", "r²SCAN single point, 10 runs: from 5 s (8 atoms, 400 k-points, light settings) to 30 s (8 atoms, 800 k-points, spin-polarised) on 4 vCPUs (AMD EPYC), summing to 2.4 min.", "r²SCAN single point, 17 runs (spin-polarised): from 5 s (16 atoms, 200 k-points, light settings) to 26 s (16 atoms, 400 k-points) on 16 vCPUs, summing to 4.0 min.", "r²SCAN relaxation, 6 runs (spin-polarised): from 12 s (8 atoms, 400 k-points, 8 steps) to 22 s (16 atoms, 200 k-points, 6 steps) on 16 vCPUs (AMD EPYC), summing to 1.8 min.", "r²SCAN relaxation, 2 runs (8 atoms, 400 k-points): 8 s (2 steps) and 13 s (8 steps) on 4 vCPUs (AMD EPYC).", "r²SCAN single point, 5 runs (spin-polarised, light settings): from 16 s (8 atoms, 243 k-points) to 40 s (16 atoms, 196 k-points) on 4 vCPUs (AMD EPYC), summing to 2.0 min.", "r²SCAN single point with band energies (16 atoms, 400 k-points, bands at 190 k-points, spin-polarised): 18 s on 16 vCPUs (AMD EPYC).", "r²SCAN single point with density of states (16 atoms, 100 k-points, 800-point k-mesh for the density of states, spin-polarised): 19 s on 16 vCPUs (AMD EPYC).", "r²SCAN+SOC single point with density of states (16 atoms, 100 k-points, 800-point k-mesh for the density of states): 39 s on 16 vCPUs (AMD EPYC).", "Together these used 2.2 vCPU-hours."]}}